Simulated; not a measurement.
{"formula": "MgPd8As2", "space_group": "Cm", "property": "orbital make-up of the electronic states", "method": {"name": "r²SCAN, with Löwdin's projections of the states", "program": "our DFT code", "known_error": "In our tests on 61 crystals, our DFT code and VASP agreed within 0.05 eV on a centre and 1 point on a share nine times in ten, but another choice of orbitals often changes a share by 10 to 60% of itself, and typically moves a centre by 0.1 eV, or by 0.3 for an early metal's d and 0.7 for a metal's p."}, "notes": ["Our DFT code projects the states on free atoms' orbitals, made orthogonal by Löwdin's method, and our own script averages over energy, so counts and shares are approximate.", "A shell's centre is the mean energy of the middle 80% of its filled states, over all its element's atoms, and its marks are the means around their 10% and 90% points. Its count includes its share of the bonds, so a formally empty shell has one too.", "Energies are from the Fermi level, and states are counted down to −12 eV, or −17 for As 4s and As 4p. A shell may have gaps between its marks, so its centre is a mean and needn't be a level. Weight in a distant band can pull a mark far out, and the centre too.", "Densities of states are of both spins, and are converged to about 5%, except beside narrow peaks and in dips. Those at the Fermi level are averaged over about 0.1 eV, so beside a steep edge they take in its tail.", "The rest of the states lies in shells that aren't named, such as most elements' outer s, or in no orbital, as between the atoms. Most metals' empty p shells aren't projected on, so their neighbours' counts and shares take in part of that weight."], "values": {"filled_shells": {"Pd 4d": {"electrons_per_atom": 9.3, "centre_eV": -2.82, "lower_mark_eV": -4.9, "upper_mark_eV": -1.1}, "As 4s": {"electrons_per_atom": 1.6, "centre_eV": -12.03, "lower_mark_eV": -12.8, "upper_mark_eV": -4.3}, "As 4p": {"electrons_per_atom": 3.4, "centre_eV": -4.92, "lower_mark_eV": -6.4, "upper_mark_eV": -1.1}}, "states_at_the_fermi_level_per_eV_per_atom": 0.38, "mean_states_per_eV_per_atom_in_ranges_from_the_fermi_level": {"−1.5 to 0 eV": 1.02, "−0.3 to 0 eV": 0.43, "0 to 0.3 eV": 0.37, "0 to 1.5 eV": 0.33}, "shares_at_the_fermi_level_percent": {"Pd 4d": 55, "As 4p": 18, "As 4s": 5, "the rest": 23}, "states_at_the_fermi_level_per_eV_per_atom_of_its_element": {"Pd 4d": 0.28, "As 4s": 0.095, "As 4p": 0.38}}, "structure": {"cell": {"a": 6.787, "b": 12.766, "c": 4.887, "beta": 126.07}, "sites": [["Mg", "2a", 0, 0, 0], ["Pd", "2a", 0.3884, 0, 0.6908], ["Pd", "2a", 0.5898, 0, 0.3703], ["Pd", "4b", 0.2538, 0.3105, 0.7759], ["Pd", "4b", 0.27, 0.1732, 0.2484], ["Pd", "4b", 0.4842, 0.3809, 0.4821], ["As", "4b", 0.0373, 0.3407, 0.0454]], "relaxed_in": "r²SCAN", "starting_structure": "a calculated one from the Alexandria database"}, "ground_state": {"method": "r²SCAN", "program": "our DFT code", "energy_above_hull_meV_per_atom": 58, "magnetic_order": "none"}, "notes_on_the_results": {"notes": ["Within 1.5 eV of the Fermi level the density of states, per eV and atom and averaged over about 0.1 eV, is highest (1.69) at −1.10 eV. Within 1.5 eV of the Fermi level it is lowest (0.27) at +0.70 eV."]}, "run_times": {"this_property": ["Our DFT code, r²SCAN single point with density of states (11 atoms, 8×8×8 k-mesh, 15×15×15 k-mesh for the density of states): 6.5 min on 16 vCPUs (Intel Xeon)."]}}